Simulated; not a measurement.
{"formula": "RbCuMnS2", "space_group": "I-4m2", "property": "Bader charges", "method": {"name": "r²SCAN, with Bader's analysis of the density", "program": "our DFT code", "known_error": "In our tests on over 100 crystals, our DFT code's and VASP's mean charges of an element differed by 0.01 e in the median, and by about 0.3 e at most, in perchlorates, where our DFT code's match a calculation with all the electrons."}, "notes": ["A Bader charge is not an oxidation state: in a salt it's usually smaller, and in an alloy it also counts how the atoms share the space.", "Our own script averages the atoms' charges, and gives any maximum of the density on a bond between two like atoms of a non-metal or metalloid to those atoms.", "The remaining notes are on the crystal's structure and ground state.", "r²SCAN can choose the wrong magnetic order, or give one to a crystal that really has none."], "caution": "The crystal's structure or ground state is in some doubt; see the notes after the results.", "values": {"mean_charges_e": {"Rb": 0.82, "Cu": 0.41, "Mn": 1.12, "S": -1.17}, "mean_basin_volumes_Å3": {"Rb": 26.4, "Cu": 13.6, "Mn": 12.3, "S": 27.4}}, "structure": {"cell": {"a": 3.961, "c": 13.666}, "sites": [["Rb", "2a", 0, 0, 0], ["Cu", "2c", 0, 0.5, 0.25], ["Mn", "2d", 0, 0.5, 0.75], ["S", "4e", 0, 0, 0.3491]], "relaxed_in": "r²SCAN", "starting_structure": "a calculated one from the Materials Project"}, "ground_state": {"method": "r²SCAN", "program": "our DFT code", "energy_above_hull_meV_per_atom": 0, "magnetic_order": "antiferromagnetic"}, "notes_on_the_results": {"notes": ["The remaining notes are on the crystal's structure and ground state.", "Without a U, the gap in r²SCAN of a compound with moments on an open d shell can be several times too narrow."]}, "run_times": {"this_property": ["Our DFT code, r²SCAN single point with Bader charges (10 atoms, 200 k-points, spin-polarised): 2.6 min on 4 vCPUs (Intel Xeon)."]}}